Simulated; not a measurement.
{"title": "Selective deposition: the packing of a layer of BuPO₃H₂ [butylphosphonic acid] on amorphous TiO₂ with 4.1 OH per nm²", "series": [{"series": "Selective deposition: a layer of BuPO₃H₂ [butylphosphonic acid] on each surface", "what_changes": "the surface"}, {"series": "Selective deposition: a layer of each inhibitor on amorphous TiO₂ with 4.1 OH per nm²", "what_changes": "the inhibitor"}], "layer": "a layer of PC₄H₁₀O₃ from BuPO₃H₂, held by O–Ti bonds, in place of some of the face's OH", "equation": "BuPO₃H₂ + OH* → PC₄H₁₀O₃* + H₂O", "notation": "A star marks what is bound to the surface.", "method": {"slab": "The slab is a free film of fixed area, which a learned potential quenched from the melt and r²SCAN+rVV10 relaxed. Its lower part is held, and its back is bare. r²SCAN+rVV10 chose the places of three split water molecules on top, and found none of the potential's annealed forms lower. For this record DFT relaxed all but the 47 held atoms of the slab's 117 (Ti₃₆H₆O₇₅), in a periodic cell of 13.00 by 13.00 Å at 120° (1.46 nm²) that is 32.5 Å high.", "dft": "Plane-wave PAW DFT, with a cutoff of 540 eV (around which the plane waves fade out), the Γ point alone, Gaussian smearing of 0.01 eV and a dipole correction. Each gas is one molecule in a box, at the same cutoff. Structures were converged on r²SCAN+rVV10's own forces, nearly always to 0.04 eV/Å, and to 0.1 unless a doubt says otherwise, by our optimiser, in which a learned potential only chooses the next point. Each energy is then a single point with a search for lower electronic states, magnetic ones included. The values in HSE06-D3(BJ), optB88-vdW, rev-vdW-DF2 and ωB97M-V are such single points on r²SCAN+rVV10's structures, and not those methods' own minima or saddles.", "form": "Its form is the product of a first reaction on the clean face: condensation of its O–H with the face's O–H group. Our rule on r²SCAN+rVV10's rates picked it as the likeliest to last, of the forms that were calculated.", "search": "Molecules were added one at a time, from 477 starts in all, which the potential PET-MAD (PET-MAD-S 1.6, learned from r²SCAN without spin), with D3(BJ) added, relaxed and ranked. In that search each took the lowest site that was left, and the earlier ones kept theirs, though DFT may have preferred other sites at each coverage. The best were also annealed from 450 K with a second learned potential. At each listed coverage DFT took a few steps from the best few of each search, and relaxed the lowest. A lower packing may exist.", "lower_forms": "In r²SCAN+rVV10, the search for a precursor's reactions on this layer found the cell with 4 molecules 0.29 eV lower and the layer with a hole 0.29 eV lower. DFT relaxed each such form, in which molecules or protons have moved. The energies below are the lowest forms', but the structures, their other properties and the run times are the first search's."}, "known_errors": ["This method's transition states missed our check against measurements: r²SCAN+rVV10 put 18 of 19, mostly of small molecules on silicon and metals, lower against the gas than experiments do, and was off by 0.38 eV on average (76% of their mean size, or 3.7 decades in a rate at 250 °C), and rev-vdW-DF2 by 0.30 eV (59%). A second check judged r²SCAN+rVV10's mean errors by pass marks that we fixed beforehand. Its measurements are mostly of small molecules, and its desorptions mostly of weakly bound ones, near 200 K. The 55 free-energy barriers to desorption from metals were 22% off, mostly too high, which passes, but is no better than guessing one value for all (rev-vdW-DF2 was 30% off, mostly too low, and misses). Without Au and Ag r²SCAN+rVV10's error is 32%, which would miss. The 31 on bare oxides and graphite were 18% off, which passes (rev-vdW-DF2 was 29% off, and misses). The 20 prefactors of desorption were 1.5 decades off, mostly too high, which only just passes, but is no better than guessing one value for all. The 16 free-energy barriers to a first reaction on metals were 26% off, mostly too low, which misses (rev-vdW-DF2 was 26% off, mostly too low, and misses). The 14 free-energy barriers to a layer's decomposition on metals were 51% off, mostly too high, which misses, and is no better than guessing one value for all (rev-vdW-DF2 was 50% off, and misses). The worst was four times too high, in a perfect layer that left its fragments no free site, and 3 more layers gave no value. The 10 chances that a precursor reacts at a collision were 4.2 decades off, too high in 8, which misses, and is no better than guessing one value for all (rev-vdW-DF2 was 4.0 decades off, too high in 8, and misses). About half of those references are our estimates from the dose that saturates a face, whereas the calculation is for its best site. The 12 chances that H₂ or CH₄ reacts at a collision with a metal were 1.6 decades off, too high in 12, which passes (rev-vdW-DF2 was 1.0 decades off, too high in 10, and passes). The 43 full layers' densities were 27% off, which misses. On metals the outcome was right for 42 of 43 molecules that react on heating, and 18 of 27 that leave whole, which misses. Another 5 of its slowest cases hadn't ended. No rate was checked for a precursor of Mo, Ru or Hf, on a native oxide, or for any precursor on a layer.", "Of 30 random early layers that were searched again, twice as hard and from another seed, 28 (nine on conductors) were compared in r²SCAN+rVV10, as the other two had since been given another form. The full layer's count changed in 10 (36%), by one molecule in seven and by two in three, so its density is rough. At the same coverage the mean energy of adding moved by 0.05 eV on average (4% of its mean size), either way. The first molecule's moved by over 0.1 eV in five, and by 0.69 eV (32%) at most.", "This is one patch of 1.5 nm² of one glass, whose sites differ from each other and from other patches'. It has a hollow about 5 Å deep. In r²SCAN+rVV10 its three water molecules gain 1.35, 1.05 and 0.44 eV in turn, so the last is too weakly bound to stay even in moist air, and the second would probably desorb in a hot, dry reactor.", "Every molecule takes one form, that of the first on the clean face, and counts only if it lies about as close to the face as that. Later reactions, such as further bonds to the face or cross-links, are left out, as are the barriers to adding each molecule. The cell holds a whole number of molecules, so the density comes in steps of 0.68 per nm². A real layer has disorder and gaps that so small a cell can't show.", "Energies are electronic ones, extrapolated to no smearing, with no zero-point, thermal or entropy terms and no spin–orbit coupling. They hold for this slab and coverage, and the slab's size wasn't varied for this case.", "These are calculated steps on ideal slabs, and no forecast of whether or where a film grows, even where the methods agree. A rule that we built on such steps called 22 of 50 published cases of selective deposition rightly (44%), where always saying “no selectivity” gets 25."], "coverages": {"about": "An energy of adding is the equation's, for each molecule that was added since the row before, and is negative where that is favourable. Heights are those of each molecule's top atom above the clean face's four highest heavy atoms. The hidden share and the widest opening (a circle's diameter) are of the molecules' van der Waals spheres, seen from straight above. The spacing is the mean distance to the nearest molecule's foot. Charges are Bader's, for each molecule's largest fragment. All but the energies are r²SCAN+rVV10's.", "in_order": [{"molecules": 0, "per_nm2": 0.0, "protons_on_the_face": {"O–H": 6}, "dipole_e_Å": 0.3, "levels_from_the_vacuum_eV": {"highest_filled": -7.82, "lowest_empty": -4.6}}, {"molecules": 1, "per_nm2": 0.7, "energy_of_adding_eV": {"r²SCAN+rVV10": -1.54, "rev-vdW-DF2": -1.34, "optB88-vdW": -1.51, "HSE06-D3(BJ)": -1.65, "ωB97M-V": -1.59}, "bonds_to_the_face": {"O–Ti": {"for_each_molecule": 2.0, "mean_Å": 1.97}}, "heights_Å": [3.7], "spacing_Å": 13.0, "hidden_share": 0.28, "widest_opening_Å": 7.9, "charge_e": -0.58, "protons_on_the_face": {"O–H": 5}, "dipole_e_Å": 0.65, "levels_from_the_vacuum_eV": {"highest_filled": -7.36, "lowest_empty": -4.18}}, {"molecules": 2, "per_nm2": 1.4, "bonds_to_the_face": {"O–Ti": {"for_each_molecule": 1.5, "mean_Å": 1.93}}, "heights_Å": [3.0, 4.2], "spacing_Å": 4.7, "hidden_share": 0.53, "widest_opening_Å": 6.9, "charge_e": -0.61, "protons_on_the_face": {"O–H": 4}, "dipole_e_Å": 0.58, "levels_from_the_vacuum_eV": {"highest_filled": -7.44, "lowest_empty": -4.25}}, {"molecules": 3, "per_nm2": 2.0, "bonds_to_the_face": {"O–Ti": {"for_each_molecule": 2.0, "mean_Å": 2.09}}, "hydrogen_bonds": {"the face's O–H to its O": {"for_each_molecule": 0.3, "mean_Å": 1.57}}, "heights_Å": [2.6, 3.0, 4.7], "spacing_Å": 4.3, "hidden_share": 0.78, "widest_opening_Å": 3.6, "charge_e": -0.64, "protons_on_the_face": {"O–H": 3}, "dipole_e_Å": 0.77, "levels_from_the_vacuum_eV": {"highest_filled": -7.18, "lowest_empty": -4.04}}, {"molecules": 4, "per_nm2": 2.7, "energy_of_adding": "In r²SCAN+rVV10 it's -1.54 eV between the first search's packings, and -1.84 between the lowest forms found. What lowered one of the two cells may lower the other too, so it probably lies between those.", "bonds_to_the_face": {"O–Ti": {"for_each_molecule": 2.0, "mean_Å": 2.08}}, "formulas_after_protons_moved": {"PC₄H₁₀O₃": 2, "PC₄H₁₁O₃": 1, "PC₄H₉O₃": 1}, "heights_Å": [2.8, 3.2, 6.0, 6.0], "spacing_Å": 3.6, "hidden_share": 0.87, "widest_opening_Å": 2.3, "charge_e": -0.63, "protons_on_the_face": {"O–H": 2}, "dipole_e_Å": 0.81, "levels_from_the_vacuum_eV": {"highest_filled": -7.12, "lowest_empty": -3.99}}, {"molecules": 5, "per_nm2": 3.4, "is": "the full layer", "bonds_to_the_face": {"O–Ti": {"for_each_molecule": 2.0, "mean_Å": 2.09}}, "hydrogen_bonds": {"its O–H to the face's O": {"for_each_molecule": 0.2, "mean_Å": 2.18}}, "formulas_after_protons_moved": {"PC₄H₁₀O₃": 3, "PC₄H₁₁O₃": 1, "PC₄H₉O₃": 1}, "heights_Å": [1.7, 3.7, 4.5, 5.9, 6.0], "spacing_Å": 3.6, "hidden_share": 0.94, "widest_opening_Å": 1.8, "charge_e": -0.64, "protons_on_the_face": {"O–H": 1}, "dipole_e_Å": 0.9, "levels_from_the_vacuum_eV": {"highest_filled": -6.99, "lowest_empty": -3.87}}, {"molecules": 6, "per_nm2": 4.1, "is": "one more than the full layer", "bonds_to_the_face": {"O–Ti": {"for_each_molecule": 2.0, "mean_Å": 2.09}}, "hydrogen_bonds": {"its O–H to the face's O": {"for_each_molecule": 0.2, "mean_Å": 1.86}}, "heights_Å": [1.2, 4.5, 5.4, 5.4, 5.6, 6.1], "spacing_Å": 3.7, "hidden_share": 0.98, "widest_opening_Å": 0.8, "charge_e": -0.67, "dipole_e_Å": 1.25, "levels_from_the_vacuum_eV": {"highest_filled": -6.53, "lowest_empty": -3.42}}]}, "full_layer": {"criterion": "By our own criterion the layer is full once further molecules would each gain over 1.1 eV less than the first, on average. That includes 0.1 eV, as its first molecule lies deeper than in the separate calculation on the clean face. The rest is, roughly and within bounds of our own, how much more weakly a molecule could bind and still be taken up and stay at 200 °C.", "molecules": 5, "per_nm2": 3.4, "count_by_each_method_among_the_listed_coverages": {"r²SCAN+rVV10": 5, "rev-vdW-DF2": 5, "optB88-vdW": 5, "HSE06-D3(BJ)": 5, "ωB97M-V": 5}}, "values": [{"quantity": "the energy of adding the first molecule", "eV": {"r²SCAN+rVV10": -1.54, "rev-vdW-DF2": -1.34, "optB88-vdW": -1.51, "HSE06-D3(BJ)": -1.65, "ωB97M-V": -1.59}, "agreement": "The slab's 5 methods with dispersion agree on the sign, and span 0.31 eV, or 20% of r²SCAN+rVV10's value."}, {"quantity": "the mean energy of adding a molecule, up to the full layer", "eV": {"r²SCAN+rVV10": -1.29, "rev-vdW-DF2": -1.15, "optB88-vdW": -1.4, "HSE06-D3(BJ)": -1.42, "ωB97M-V": -1.36}, "agreement": "The slab's 5 methods with dispersion agree on the sign, and span 0.27 eV, or 21% of r²SCAN+rVV10's value."}], "structure": {"about": "The full layer as r²SCAN+rVV10 relaxed it, in Å, without the hydrogens on carbon. The vacuum lies along +z.", "cell_in_the_plane": [[13.0, 0.0], [-6.5, 11.26]], "molecules": ["C 2.56 10.85 22.21; C 1.73 10.01 21.25; C 0.80 10.87 20.40; C -0.17 10.10 19.50; P 0.66 9.06 18.30; O -0.34 8.70 17.19; O 1.91 9.76 17.76; O 1.06 7.76 19.08; H 0.70 6.10 19.03", "C 2.91 1.51 20.82; C 3.99 2.50 20.42; C 3.44 3.67 19.62; C 4.56 4.55 19.06; P 4.09 6.15 18.43; O 5.38 6.83 17.94; O 3.35 5.97 17.01; O 3.29 6.94 19.42; H 2.11 7.49 19.21", "C -4.38 6.84 19.64; C -3.80 5.90 18.59; C -2.29 6.02 18.47; C -1.70 4.92 17.59; P 0.06 5.00 17.32; O 0.54 3.62 16.81; O 0.61 6.11 16.43; O 0.70 5.16 18.76; H 2.38 6.08 16.88", "C 2.61 -1.30 17.61; C 2.43 0.05 16.94; C 3.66 0.94 17.02; C 4.87 0.30 16.33; P 6.31 1.33 16.40; O 7.62 0.64 15.92; O 6.03 2.63 15.67; O 6.48 1.63 17.96; H 7.18 2.30 18.08", "C 6.50 10.26 22.14; C 5.99 9.78 20.79; C 5.85 10.91 19.78; C 5.37 10.38 18.43; P 5.13 11.68 17.20; O 5.80 11.20 15.85; O 3.58 11.73 16.88; O 5.69 12.96 17.70; H 6.49 14.06 17.13"], "atoms_of_the_face_that_they_are_bonded_to": "Ti 2.76 9.82 15.98; Ti 9.18 1.92 15.73; Ti 5.24 7.27 16.06; Ti 5.28 10.88 14.09; Ti 7.35 4.12 15.12; Ti -0.18 7.97 15.38"}, "run_times": ["search for a layer's packing with the learned potential PET-MAD and D3(BJ), 7 runs (135 to 243 atoms): 10 to 1,487 s each on 32 vCPUs (AMD EPYC).", "r²SCAN+rVV10 relaxation, with the learned potential PET-MAD choosing the steps, 3 runs (117 to 181 atoms): 36 to 298 s each on 16 vCPUs (AMD EPYC).", "r²SCAN+rVV10 single point, with a search for lower electronic states, 9 runs (117 to 213 atoms): 144 to 220 s each on 16 vCPUs (AMD EPYC, Intel Xeon).", "anneals by molecular dynamics, and relaxations with a learned potential, and not DFT, 6 runs (133 to 213 atoms): 64 to 130 s each on one shared H100.", "r²SCAN+rVV10 start of a relaxation, with the learned potential PET-MAD choosing the steps, 30 runs (133 to 213 atoms): 58 to 260 s each on 16 vCPUs (AMD EPYC, Intel Xeon).", "r²SCAN+rVV10 relaxation of a molecule in the DFT code, with the learned potential PET-MAD choosing the steps, 2 runs (3 to 19 atoms): 27 to 40 s each on 8 vCPUs (AMD EPYC).", "r²SCAN+rVV10 single point of a molecule in the DFT code, with a search for lower electronic states, 2 runs (3 to 19 atoms): 24 to 58 s each on 8 vCPUs (AMD EPYC).", "search for a layer's weakest molecule with the learned potential PET-MAD and D3(BJ) (207 atoms): 252 s on 16 vCPUs (AMD EPYC).", "rev-vdW-DF2 single point, with a search for lower electronic states, 7 runs (117 to 213 atoms): 76 to 112 s each on 16 vCPUs (AMD EPYC).", "optB88-vdW single point, with a search for lower electronic states, 7 runs (117 to 213 atoms): 66 to 120 s each on 16 vCPUs (AMD EPYC).", "HSE06-D3(BJ) single point, with a search for lower electronic states, 5 runs (117 to 213 atoms): 18 to 26 s each on one H200.", "ωB97M-V single point, with a search for lower electronic states, 5 runs (117 to 213 atoms): 42 to 56 s each on one H200.", "ωB97M-V single point, with a search for lower electronic states, 2 runs (133 to 181 atoms): 53 to 55 s each on one H100.", "HSE06-D3(BJ) single point, with a search for lower electronic states, 2 runs (149 to 197 atoms): 22 s each on one H100.", "rev-vdW-DF2 single point of a molecule in the DFT code, with a search for lower electronic states, 2 runs (3 to 19 atoms): 11 to 37 s each on 8 vCPUs (AMD EPYC).", "optB88-vdW single point of a molecule in the DFT code, with a search for lower electronic states, 2 runs (3 to 19 atoms): 23 to 42 s each on 8 vCPUs (AMD EPYC).", "HSE06-D3(BJ) single point of a molecule in the DFT code, with a search for lower electronic states (19 atoms): 9 s on one H200.", "ωB97M-V single point of a molecule in the DFT code, with a search for lower electronic states (19 atoms): 14 s on one H200.", "HSE06-D3(BJ) single point of a molecule in the DFT code, with a search for lower electronic states (3 atoms): 11 s on 8 vCPUs (AMD EPYC).", "ωB97M-V single point of a molecule in the DFT code, with a search for lower electronic states (3 atoms): 38 s on 8 vCPUs (AMD EPYC)."]}